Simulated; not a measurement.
{"formula": "CaAu2Al5", "space_group": "Immm", "property": "Mössbauer parameters", "of": {"nucleus": "197Au"}, "method": {"name": "r²SCAN", "program": "dft", "known_error": "Those of linear gold(I) were 11 to 38% too small, and those of square-planar gold(III) up to 1.9 mm/s off, most of all where the measured one is near zero."}, "notes": ["Spin–orbit coupling is left out, which can move the gradients at and beside Au. In our tests it moved some heavy elements' by next to nothing, and Bi's in Bi₂Se₃ by over half.", "The line was fitted to shifts from −1.47 to +2.45 mm/s, so one outside that range may be further off."], "values": {"sites": {"Au": {"isomer_shift_mm_per_s": null, "quadrupole_splitting_mm_per_s": -0.66, "Vzz_1e21_V_per_m2": -5.8, "asymmetry": 0.69, "Vzz_axis": "along b"}}}, "structure": {"cell": {"a": 4.064, "b": 7.524, "c": 9.856}, "sites": [["Ca", "2a", 0, 0, 0], ["Au", "4j", 0.5, 0, 0.2444], ["Al", "2d", 0.5, 0, 0.5], ["Al", "8l", 0, 0.1865, 0.3546]], "relaxed_in": "r²SCAN", "starting_structure": "a calculated one from the Open Quantum Materials Database"}, "ground_state": {"method": "r²SCAN", "program": "dft", "energy_above_hull_meV_per_atom": 26, "magnetic_order": "none"}, "notes_on_the_results": {"notes": ["The parameters are for atoms at rest. Velocities are for the γ ray of 77.3 keV. The splitting has the sign of eQVzz, for the ground level's tabulated quadrupole moment Q of +547 mb (Stone, IAEA, INDC(NDS)-0833, 2021).", "At Au the isomer shift comes out as +5.31 mm/s.", "At Au, a coarser mesh of k-points changes the quadrupole splitting by 0.04 mm/s.", "By Löwdin's projections in the DFT code, Au's d orbitals hold 9.53 electrons, and dxy + dx²−y² − (dxz + dyz)/2 − dz² is +0.02, with z along the axis of Vzz. These counts move charge from anions to cations, so they compare only between sites with like neighbours, and to about 0.03 electron. A positive imbalance makes Vzz more positive, but uneven p orbitals, which aren't counted, often outweigh it.", "The isomer shift is against a source in Pt, from the density at the nucleus by a straight line that is fitted to the measured shifts of 12 sites. It misses those by nearly a fifth of their range, so the shift isn't given as a value."]}, "run_times": {"this_property": ["r²SCAN single point with electric field gradients (8 atoms, 2,880 k-points): 2.5 min on 4 vCPUs (Intel Xeon).", "r²SCAN single point with electric field gradients on a coarser k-mesh as a check (8 atoms, 1,536 k-points): 48 s on 4 vCPUs (Intel Xeon).", "r²SCAN single point (8 atoms, 576 k-points): 18 s on 4 vCPUs (AMD EPYC).", "Together these used 15 vCPU-minutes."]}}